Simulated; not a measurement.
{"formula": "La2Ni2Al", "space_group": "P4/mbm", "property": "optical response and colour of a metal", "method": {"name": "r²SCAN", "program": "dft", "known_error": "In our tests on 21 metals, its reflectance near 633 nm missed the measured one by 4 percentage points in the median, but by 19 to 28 in copper, TiN and AuAl₂, and in an earlier test by 38 in VN."}, "notes": ["The spectrum is that of independent particles, without local fields or spin–orbit coupling. The free electrons' damping isn't calculated, but taken as 0.1 eV. The transitions between bands are smeared by 0.1 eV, and their lifetimes, which would smooth peaks and dips, are left out.", "A reflectance is a flat surface's at normal incidence, and the colour is that of its mirror reflection in daylight. They and ε are means over polarisations. The film is free-standing and has that mean ε, and the sunlight is AM1.5G. The sphere is far smaller than the wavelength, and a value for a range is a mean over photon energy.", "r²SCAN misplaces the f levels of La, so the transitions from or to them are unreliable.", "The lowest plasmon is taken as the first energy at which ε₁ rises through zero with an ε₂ under 2, or under 5 if that zero is sharp. The strongest peak of energy loss can lie far higher. Over 8 eV ε₁ often grazes zero, so the plasmon can be many eV wide, and another zero could have counted. Its energy hasn't been tested against measurement."], "values": {"unscreened_plasma_energy_of_free_electrons_eV": 3.63, "least_unscreened_plasma_energy_over_polarisations_eV": 3.35, "polarisation_of_plasmon_and_onset": "along c", "lowest_plasmon_eV": 12.61, "interband_onset_eV": null, "reflectance_percent": {"450 nm": 58, "550 nm": 58, "633 nm": 58, "650 nm": 58}, "permittivity_at_633_nm": {"ε1": -2.8, "ε2": 21}, "interband_ε2": {"0.5 eV": 79, "0.75 eV": 59, "1 eV": 37, "1.25 eV": 29, "1.5 eV": 26, "2 eV": 21, "3 eV": 13, "5 eV": 7.0}, "plasmonic_quality_−ε1/ε2_at_633_nm": 0.13, "colour_CIELAB": {"L*": 81, "a*": -1, "b*": 0, "C*": 1}, "sunlight_absorbed_by_an_opaque_piece_percent": 38, "daylight_through_a_10_nm_film_percent": 21, "width_of_hyperbolic_range_eV": 0.0, "absorption_of_a_small_sphere_in_water_um2_per_um3": {"400 to 700 nm": 15, "700 to 1350 nm": 4.9}, "mean_interband_ε2_from_800_to_2500_nm": 43}, "structure": {"cell": {"a": 7.354, "c": 3.942}, "sites": [["La", "4g", 0.1803, 0.6803, 0], ["Ni", "4h", 0.3772, 0.8772, 0.5], ["Al", "2b", 0, 0, 0.5]], "relaxed_in": "r²SCAN", "starting_structure": "a calculated one from the Alexandria database"}, "ground_state": {"method": "r²SCAN", "program": "dft", "energy_above_hull_meV_per_atom": 73, "magnetic_order": "none"}, "notes_on_the_results": {"notes": ["The free electrons' plasma energy is 3.63 eV (3.4 across c and 4.1 along c). The plasmon is given for light polarised along c, where the crystal conducts best. That polarisation's ε₁ first rises through zero at 1.23 eV, but with an ε₂ of 28 that is too damped to count as a plasmon. The lowest zero that is sharp, or has little loss, is the plasmon at 12.61 eV.", "For light polarised along c, the ε₂ of the transitions between bands is already over 1 at 0.3 eV, the lowest energy that is looked at, so no onset is given. A clear window, in which it stays under 1 just above the plasmon, is looked for only where the plasmon lies under 5 eV.", "The absorption of a small sphere of it in water has no strong, clear peak between 0.5 and 5 eV, but rises to 78 μm² per μm³ by 5 eV. The sphere's plasmon needs ε₁ near −3.5 and a small ε₂.", "From 1.24 eV to 1.91 eV, ε₁ is negative for one polarisation and positive for another. But to count as hyperbolic it has to be larger in size than ε₂ in both, and no such range is 0.05 eV wide. Within that stretch it comes nearest at 1.60 eV, where ε is −7.7 + 25i across c and 3.2 + 27i along c.", "The remaining notes are on the crystal's structure and ground state.", "Another structure of this formula, one built by analogy in space group Immm, lies 48 meV per atom below the crystal."]}, "run_times": {"this_property": ["r²SCAN single point with independent-particle optics (10 atoms, 300 k-points, 150-point k-mesh for the optics, 193 bands, k·p interpolation between the k-points): 3.1 min on 4 vCPUs (Intel Xeon)."]}}